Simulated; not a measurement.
{"formula": "ZrNiSb", "space_group": "Pnma", "property": "relaxed structure and formation energy", "method": {"name": "r²SCAN", "program": "dft", "known_error": "On compounds other than oxides and halides in our tests, it missed measured formation enthalpies by 0.06 eV per atom and volumes by 1.6% on average."}, "notes": ["A learned potential took the relaxation's first steps, and DFT finished it. No distortion of lower symmetry was looked for, except any that an order of spins or orbitals brings, so the crystal may be unstable against one.", "The values with spin–orbit coupling rest on a further run, with no atom moved. All the others leave it out.", "The hull is built from a list of measured and predicted phases of these elements, in the same method. Most of those were relaxed by a learned potential and then loosely by DFT, which in a few left the potential's cell as it was.", "In our tests the cohesive energies of 22 transition metals missed by 0.4 eV per atom on average, and a compound carries its elements' errors in proportion.", "The states at the Fermi level are averaged over about 0.1 eV.", "The formation energy is relative to ω-Zr (lower in r²SCAN than its usual form), ferromagnetic fcc Ni and rhombohedral Sb."], "values": {"formation_energy_eV_per_atom": -0.685, "energy_above_hull_meV_per_atom": 42, "cohesive_energy_eV_per_atom": 4.98, "band_gap_eV": 0.0, "states_at_fermi_level_per_eV_per_atom": 0.48, "unenhanced_sommerfeld_coefficient_mJ_per_K2_per_mol_of_atoms": 1.12, "density_g_per_cm3": 8.45, "volume_Å3_per_atom": 17.8, "magnetic_order": "none", "formation_energy_with_spin_orbit_eV_per_atom": -0.683, "band_gap_with_spin_orbit_eV": 0.0, "states_at_fermi_level_with_spin_orbit_per_eV_per_atom": 0.48, "dimensions_of_bonding": 3, "is_polar": false, "nearest_neighbours_Å": {"Ni–Sb": 2.5, "Zr–Ni": 2.92}, "neighbours": {"Zr": "6 Ni at 2.92 to 3.25 Å, 6 Sb at 2.95 to 3.34 Å and 4 Zr (2 at 3.49 and 2 at 3.60 Å)", "Ni": "4 Sb (2 at 2.50, 1 at 2.54 and 1 at 2.61 Å) and 6 Zr at 2.92 to 3.25 Å", "Sb": "4 Ni (2 at 2.50, 1 at 2.54 and 1 at 2.61 Å) and 6 Zr at 2.95 to 3.34 Å"}, "shortest_distances_of_other_pairs_Å": {"Ni–Ni": 3.48, "Sb–Sb": 3.75}, "lowest_mixture_of_other_formulas": [{"formula": "Zr3Ni4Sb4", "space_group": "I-42m", "share_of_atoms": 0.715, "formation_energy_eV_per_atom": -0.731, "structure_is_from": "OQMD"}, {"formula": "Zr5NiSb3", "space_group": "P6_3/mcm", "share_of_atoms": 0.22, "formation_energy_eV_per_atom": -0.797, "structure_is_from": "the Materials Project"}, {"formula": "ZrNi3", "space_group": "P6_3/mmc", "share_of_atoms": 0.065, "formation_energy_eV_per_atom": -0.441, "structure_is_from": "the Materials Project"}], "energy_above_that_mixture_meV_per_atom": 42}, "structure": {"cell": {"a": 6.757, "b": 4.154, "c": 7.61}, "sites": [["Zr", "4c", 0.0002, 0.25, 0.1934], ["Ni", "4c", 0.3195, 0.25, 0.9112], ["Sb", "4c", 0.2063, 0.25, 0.5924]], "relaxed_in": "r²SCAN", "before_relaxation": {"source": "a calculated one from the Materials Project", "space_group": "Pnma", "cell": {"a": 6.763, "b": 4.149, "c": 7.613}, "sites": [["Zr", "4c", 0.0006, 0.25, 0.1931], ["Ni", "4c", 0.3187, 0.25, 0.9104], ["Sb", "4c", 0.2056, 0.25, 0.592]]}}, "notes_on_the_results": {"notes": ["Another structure of this formula, one built by analogy with a form of TiNiSb, in space group F-43m, lies 4 meV per atom below the crystal, which counts as a tie, and its volume is about 7% larger.", "The relaxed crystal is itself among the listed phases, one from the Materials Project, and the Materials Project or the COD lists a sample in its space group.", "No lower state came from starting with parallel or opposed spins."]}, "run_times": {"relaxation_and_ground_state": ["r²SCAN single point, 9 runs (12 atoms): from 28 s (160 k-points, light settings) to 4.9 min (160 k-points, spin-polarised, light settings) on 4 vCPUs, summing to 12 min.", "r²SCAN single point, 3 runs (spin-polarised, light settings): from 39 s (24 atoms, 96 k-points) to 57 s (12 atoms, 160 k-points) on 16 vCPUs, summing to 2.4 min.", "r²SCAN relaxation (12 atoms, 200 k-points, 7 steps): 32 s on 16 vCPUs (AMD EPYC).", "r²SCAN single point with band energies (12 atoms, 224 k-points, bands at 198 k-points): 88 s on 4 vCPUs (Intel Xeon 6975P-C).", "r²SCAN single point with density of states (12 atoms, 108 k-points, 864-point k-mesh for the density of states): 49 s on 4 vCPUs (Intel Xeon Platinum 8375C).", "r²SCAN+SOC single point with density of states (12 atoms, 108 k-points, 864-point k-mesh for the density of states): 13 s on one H100 GPU.", "Together these used 1.7 vCPU-hours and 13 s of an H100."]}}